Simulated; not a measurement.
{"formula": "Sr5Ag2Sn", "space_group": "I4/mcm", "property": "plasma frequency and Fermi velocity", "method": {"name": "r²SCAN", "program": "The DFT code and BoltzTraP2 26.3.1", "known_error": "In our tests on 28 metals, its plasma frequencies missed the measured ones by 13% in the median and were mostly too high, most of all in the magnets Fe and FeSn, at 1.7 and 2.6 times the measured."}, "notes": ["BoltzTraP2 interpolated the bands from 625 irreducible k-points. The sums over the Fermi surface are at 300 K, without spin–orbit coupling. The plasma frequency is Drude's, unscreened. All electrons are taken to have one mean free path λ, which isn't calculated. Correlations that make electrons heavier are left out."], "values": {"plasma_frequency_eV": 1.73, "rms_fermi_velocity_1e5_m_per_s": 2.9, "resistivity_times_mean_free_path_1e-16_ohm_m2": 51.7, "lowest_plasma_frequency_eV": 1.71, "highest_plasma_frequency_eV": 1.76, "resistivity_times_mean_free_path_along_best_axis_1e-16_ohm_m2": 51.4, "resistivity_times_mean_free_path_along_worst_axis_1e-16_ohm_m2": 52.5}, "structure": {"cell": {"a": 8.533, "c": 15.897}, "sites": [["Sr", "4c", 0, 0, 0], ["Sr", "16l", 0.1757, 0.6757, 0.1432], ["Ag", "8h", 0.3845, 0.8845, 0], ["Sn", "4a", 0, 0, 0.25]], "relaxed_in": "r²SCAN", "starting_structure": "a calculated one from the Alexandria database"}, "ground_state": {"method": "r²SCAN", "program": "dft", "energy_above_hull_meV_per_atom": 25, "magnetic_order": "none"}, "notes_on_the_results": {"notes": ["The plasma frequency is 1.71 eV in the ab plane and 1.76 along c, with a root mean square of 1.73. On their own k-mesh, these sums have 0.49 states per eV and atom at the Fermi level.", "The resistivity times λ is 51.4 × 10⁻¹⁶ Ω m² in the ab plane and 52.5 along c, with a harmonic mean of 51.7."]}, "run_times": {"this_property": ["r²SCAN single point with band energies, 9 runs (16 atoms, 75 k-points): from 11 s (bands at 20 k-points) to 68 s (bands at 625 k-points) on 16 vCPUs (AMD EPYC), summing to 6.0 min.", "BoltzTraP2, band interpolation and Boltzmann transport, 5 runs (16 atoms): from 3 s (10 bands, 100 irreducible k-points) to 7 s (10 bands, 625 irreducible k-points) on 4 vCPUs (AMD EPYC), summing to 23 s.", "Together these used 98 vCPU-minutes."]}}